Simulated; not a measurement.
{"material": "amorphous SiO₂/largely crystalline HfO₂ with an oxide layer of 50% Ba and 50% Y, at 3.6×10¹⁴ cations/cm²", "family": "thinner and thicker dipole layers between amorphous silica and largely crystalline hafnia", "design": {"dopant": "Y", "codopant": "Ba", "share": 50, "cations": 4}, "added_cations_1e14_per_cm2": {"Ba": 1.81, "Y": 1.81}, "method": "Learned potentials made this structure. NEP89 quenched the two films, and PET-MAD relaxed them, and then, with every mass set to 25 u, melted the middle of the stack at 5000 K, held it at 3200 K for 4.5 ps, cooled it to 1400 K in 9 ps and then to 100 K, and relaxed it. r²SCAN at 500 eV (PAW, Γ point, dipole correction) then relaxed it for up to 12 steps, towards 0.12 eV/Å. Atoms tagged 0 stayed where the potentials put them, and those tagged 2 moved as one body. The undoped stacks' and crystalline oxides' values were calculated beforehand in the DFT code, with the same PAW files. A threshold shift is the vacuum step of a blank, which is the same stack with a layer of HfO₂, less this stack's. The blank's layer has as many cations as this one. What HSE06 adds to the blank is taken from a blank with eight. No cell was tested for whether bonds still join the silica to the hafnia.", "check_against_measurements": "At this dose the method failed its check. With La, Al and Y, mean shifts from the blank were 0.165 V off, where predicting no shift gives 0.166, though the three came out in the measured order. From the stack with no layer, which wasn't the check's zero, they were 0.05 V off. The measured values were interpolated or scaled from other doses, and the other elements and quantities are unchecked at this one. No measured shift was compared for Ba. Measured with Y alone, in other stacks: −0.14 V for 0.1 nm of its oxide, and −0.22 V for 0.7 nm (Zheng et al., IEEE Transactions on Electron Devices, 2022).", "limits": "There is no silicon channel, gate metal or fixed charge, and the layer was put at the interface by hand. The potentials have no explicit long-range electrostatics. PET-MAD's energies favour large dipoles more than r²SCAN's do, so it probably exaggerates differences between layers. The slab's free faces can set its gap. The melt's height is fixed by an assumed volume for each oxide, which the added thickness mostly repeats.", "note": "This is one small glass. Its step scatters from glass to glass by 0.6 to 1.2 V, depending on the layer, so only the mean of many is a prediction. A state's shares are as the DFT code divides it among the atoms, and another division would give other shares.", "zero_of_the_shifts": "The blank only adds HfO₂ to HfO₂, which should shift nothing, yet its vacuum step lies 0.21 ± 0.05 V from that of the stack with no layer, for an unknown cause. So the zero of these shifts is unsure by about that much, and those from the blank were mostly more negative than the measured ones.", "threshold_shift_of_all_cells_V": {"mean": -0.535, "standard_error": 0.074, "cells": 128, "mean_from_the_stack_with_no_layer": -0.322}, "r2SCAN": {"vacuum_step_hafnia_less_silica_eV": -1.347, "slab_gap_eV": 3.961, "highest_filled_state_shares": {"O": 0.95, "Si": 0.04, "Hf": 0.0, "Y": 0.0, "Ba": 0.02}, "lowest_empty_state_shares": {"O": 0.4, "Si": 0.0, "Hf": 0.6, "Y": 0.0, "Ba": 0.0}, "threshold_shift_V": -0.041, "largest_force_left_eV_per_angstrom": 0.313, "dopants": {"Ba": {"effective_coordination_number": 4.54, "oxygen_bond_angstrom": 2.685, "share_of_its_oxygens_on_Si": 0.7, "share_of_its_oxygens_on_Hf": 0.6}, "Y": {"effective_coordination_number": 5.0, "oxygen_bond_angstrom": 2.262, "share_of_its_oxygens_on_Si": 0.67, "share_of_its_oxygens_on_Hf": 0.67}}, "Si_O_Si_bridges": 43, "oxygens_on_one_Si": 10, "O_O_bonds": 0}, "structure_from_the_learned_potentials": {"cell_angstrom": [10.5, 10.5, 28.0], "elements": "O O Si O Si O O O O O Si Si O O O O O O O Si O O Si O O O O O Si O O O O Si O Si O Si O O Si O O O Si O O O Si O Si Si Si Si Si O O O O O O O O O Si Si Si Si O Si O Si O O O Hf O O O O O O O Hf Hf O O O O O Hf Hf O O O O O O Hf Hf O O Hf O Hf O O Hf Hf O Hf Hf O O Hf O Hf O O Hf O O O O O O Hf O Hf O O Hf O O O Hf O Hf Hf O O Hf Hf O Y Y Ba O O Ba O O O", "tags": "111011001000011111000100110010101011101010011011010000000011000001111111212212121112222111212211112111111221122112221222212122221122111211222112111111111", "positions_angstrom": [[0.448, 1.116, 12.309], [10.468, 4.828, 9.817], [2.502, 0.165, 9.465], [2.556, 7.418, 8.742], [0.089, 2.515, 11.552], [7.731, 10.206, 12.637], [2.048, 0.667, 7.915], [3.734, 3.728, 5.981], [1.354, 9.602, 9.834], [0.396, 8.59, 7.697], [4.088, 7.032, 8.392], [5.14, 9.681, 6.862], [4.251, 5.845, 7.304], [2.778, 0.896, 13.676], [3.937, 9.934, 9.545], [9.682, 3.412, 12.476], [0.286, 7.374, 10.08], [1.582, 3.262, 11.331], [7.866, 5.01, 7.592], [4.957, 4.532, 6.666], [5.914, 10.472, 8.064], [8.301, 10.472, 9.259], [1.022, 4.642, 8.555], [4.654, 8.32, 7.602], [1.631, 9.382, 12.867], [6.272, 8.924, 10.172], [7.579, 8.41, 7.893], [7.849, 2.363, 8.332], [6.636, 2.738, 14.684], [9.134, 9.117, 5.82], [8.107, 3.057, 15.266], [1.551, 3.405, 7.643], [6.714, 4.452, 9.929], [1.189, 8.236, 9.045], [7.392, 1.766, 10.909], [0.184, 6.031, 10.975], [4.588, 6.403, 14.365], [7.139, 3.821, 8.412], [6.483, 1.952, 13.314], [9.204, 5.132, 5.449], [2.533, 4.496, 10.912], [6.347, 9.361, 5.787], [3.873, 10.435, 6.189], [2.431, 4.859, 9.344], [4.901, 9.542, 10.829], [7.524, 7.031, 5.706], [5.987, 5.726, 12.159], [2.561, 0.929, 10.91], [2.306, 0.413, 6.331], [2.211, 0.121, 16.96], [7.704, 5.474, 6.044], [7.001, 9.549, 8.887], [0.225, 5.644, 5.837], [2.143, 3.384, 6.101], [7.676, 8.526, 6.267], [5.615, 3.677, 7.882], [6.231, 4.824, 5.637], [2.024, 1.841, 5.598], [4.893, 6.453, 9.716], [9.89, 2.051, 10.114], [0.423, 7.21, 5.381], [0.58, 5.734, 7.431], [1.295, 9.807, 5.666], [1.266, 4.502, 5.272], [0.193, 8.676, 6.106], [5.948, 5.644, 13.813], [5.478, 5.239, 10.678], [8.4, 1.536, 9.68], [9.672, 6.194, 12.175], [6.798, 0.87, 12.149], [4.178, 8.467, 11.764], [1.928, 0.454, 12.354], [9.151, 6.934, 20.893], [9.116, 0.298, 17.132], [7.402, 9.687, 22.667], [5.654, 8.398, 22.287], [3.983, 0.185, 19.122], [2.156, 4.414, 20.703], [7.455, 8.408, 18.856], [3.905, 2.004, 22.726], [0.567, 1.089, 15.311], [0.601, 8.47, 15.328], [5.66, 5.832, 16.991], [9.158, 3.156, 22.291], [0.403, 0.57, 21.192], [5.659, 4.406, 20.706], [0.407, 2.004, 22.72], [5.322, 0.361, 11.65], [0.458, 0.325, 19.031], [9.449, 2.723, 17.741], [9.152, 8.399, 22.285], [9.333, 9.325, 18.454], [3.899, 9.688, 22.661], [7.403, 7.247, 22.714], [4.007, 3.519, 17.854], [3.788, 8.313, 18.146], [3.931, 5.699, 19.169], [9.007, 8.091, 16.828], [7.403, 5.815, 21.187], [7.652, 1.776, 17.213], [6.944, 0.518, 18.676], [5.908, 8.416, 16.794], [5.613, 9.491, 18.599], [1.534, 3.152, 17.336], [1.797, 10.017, 15.01], [3.9, 7.249, 22.713], [3.903, 4.444, 22.659], [2.306, 4.672, 18.405], [2.269, 9.533, 18.63], [0.399, 9.69, 22.658], [3.902, 5.818, 21.187], [7.382, 7.015, 17.352], [7.404, 5.748, 19.051], [7.407, 2.002, 22.728], [3.904, 0.57, 21.199], [0.405, 4.445, 22.654], [4.169, 7.249, 16.41], [5.657, 9.657, 20.708], [2.154, 6.937, 20.889], [5.658, 3.153, 22.294], [2.156, 1.685, 20.905], [7.144, 3.316, 18.375], [5.653, 6.931, 20.897], [2.369, 6.148, 16.94], [2.151, 9.66, 20.703], [9.156, 4.41, 20.704], [2.156, 3.156, 22.289], [5.656, 1.681, 20.912], [0.475, 1.465, 17.208], [0.383, 5.362, 18.954], [9.154, 1.685, 20.907], [7.405, 0.568, 21.2], [8.985, 5.631, 16.961], [5.73, 4.09, 14.386], [7.38, 6.17, 14.351], [2.152, 8.401, 22.282], [3.298, 8.525, 15.129], [5.508, 4.521, 18.545], [0.402, 5.82, 21.181], [7.408, 4.443, 22.662], [9.147, 9.66, 20.706], [9.037, 4.465, 18.56], [0.289, 6.886, 16.53], [0.404, 7.249, 22.709], [9.207, 4.773, 14.02], [2.966, 7.536, 13.1], [9.098, 8.498, 13.44], [0.328, 5.756, 14.958], [4.121, 4.38, 11.185], [3.364, 2.827, 15.386], [0.617, 8.299, 18.31], [1.79, 5.823, 11.653], [5.999, 1.899, 15.948]]}, "structure_after_r2SCAN": {"cell_angstrom": [10.5, 10.5, 28.0], "elements": "O O Si O Si O O O O O Si Si O O O O O O O Si O O Si O O O O O Si O O O O Si O Si O Si O O Si O O O Si O O O Si O Si Si Si Si Si O O O O O O O O O Si Si Si Si O Si O Si O O O Hf O O O O O O O Hf Hf O O O O O Hf Hf O O O O O O Hf Hf O O Hf O Hf O O Hf Hf O Hf Hf O O Hf O Hf O O Hf O O O O O O Hf O Hf O O Hf O O O Hf O Hf Hf O O Hf Hf O Y Y Ba O O Ba O O O", "tags": "111011001000011111000100110010101011101010011011010000000011000001111111212212121112222111212211112111111221122112221222212122221122111211222112111111111", "positions_angstrom": [[0.464, 1.174, 12.07], [10.449, 4.848, 9.796], [2.545, 0.148, 9.391], [2.556, 7.418, 8.742], [0.052, 2.666, 11.523], [7.689, 10.546, 12.788], [2.048, 0.667, 7.915], [3.734, 3.728, 5.981], [1.374, 9.618, 9.827], [0.396, 8.59, 7.697], [4.088, 7.032, 8.392], [5.14, 9.681, 6.862], [4.251, 5.845, 7.304], [2.853, 1.306, 13.358], [3.928, 9.849, 9.576], [9.738, 3.585, 12.494], [0.223, 7.427, 10.053], [1.591, 3.365, 11.369], [7.866, 5.01, 7.592], [4.957, 4.532, 6.666], [5.914, 10.472, 8.064], [8.312, 10.465, 9.308], [1.022, 4.642, 8.555], [4.654, 8.32, 7.602], [1.903, 9.687, 12.53], [6.304, 8.928, 10.192], [7.579, 8.41, 7.893], [7.849, 2.363, 8.332], [6.614, 2.971, 14.423], [9.134, 9.117, 5.82], [8.133, 3.26, 14.891], [1.551, 3.405, 7.643], [6.715, 4.463, 9.924], [1.189, 8.236, 9.045], [7.182, 1.741, 10.796], [0.128, 6.065, 10.929], [4.521, 6.596, 14.15], [7.139, 3.821, 8.412], [6.164, 2.231, 13.08], [9.204, 5.132, 5.449], [2.535, 4.6, 10.916], [6.347, 9.361, 5.787], [3.873, 10.435, 6.189], [2.434, 4.873, 9.334], [4.876, 9.411, 10.861], [7.524, 7.031, 5.706], [6.134, 5.881, 12.072], [2.608, 1.208, 10.602], [2.306, 0.413, 6.331], [2.401, 0.617, 16.495], [7.704, 5.474, 6.044], [7.001, 9.549, 8.887], [0.225, 5.644, 5.837], [2.143, 3.384, 6.101], [7.676, 8.526, 6.267], [5.615, 3.677, 7.882], [6.231, 4.824, 5.637], [2.024, 1.841, 5.598], [4.943, 6.481, 9.669], [9.751, 2.191, 10.145], [0.423, 7.21, 5.381], [0.58, 5.734, 7.431], [1.295, 9.807, 5.666], [1.266, 4.502, 5.272], [0.193, 8.676, 6.106], [5.971, 5.957, 13.71], [5.521, 5.317, 10.673], [8.322, 1.557, 9.689], [9.566, 6.362, 12.057], [6.613, 0.981, 12.136], [4.161, 8.272, 11.697], [2.053, 0.762, 12.063], [9.297, 7.378, 20.34], [9.239, 0.656, 16.676], [7.547, 10.131, 22.113], [5.8, 8.842, 21.733], [4.161, 0.648, 18.576], [2.301, 4.858, 20.15], [7.606, 8.81, 18.239], [4.051, 2.448, 22.172], [0.602, 1.331, 14.882], [0.839, 8.68, 14.667], [5.783, 6.198, 16.533], [9.303, 3.599, 21.738], [0.548, 1.014, 20.639], [5.805, 4.85, 20.153], [0.553, 2.448, 22.166], [5.218, 0.236, 11.721], [0.619, 0.731, 18.516], [9.592, 3.11, 17.278], [9.298, 8.843, 21.732], [9.484, 9.675, 17.935], [4.044, 10.132, 22.107], [7.548, 7.69, 22.16], [4.111, 3.92, 17.341], [3.983, 8.711, 17.828], [4.076, 6.109, 18.617], [9.232, 8.421, 16.31], [7.549, 6.259, 20.633], [7.806, 2.136, 16.824], [7.177, 0.919, 18.347], [6.012, 8.799, 16.29], [5.794, 9.91, 18.077], [1.624, 3.576, 16.812], [1.965, 10.368, 14.649], [4.046, 7.692, 22.159], [4.049, 4.887, 22.105], [2.434, 5.046, 17.923], [2.454, 9.977, 18.121], [0.544, 10.133, 22.104], [4.047, 6.261, 20.633], [7.515, 7.396, 16.65], [7.589, 6.191, 18.45], [7.553, 2.446, 22.174], [4.049, 1.014, 20.645], [0.55, 4.889, 22.101], [4.283, 7.594, 16.13], [5.803, 10.101, 20.155], [2.3, 7.38, 20.335], [5.803, 3.596, 21.74], [2.302, 2.128, 20.351], [7.308, 3.722, 17.934], [5.798, 7.374, 20.343], [2.475, 6.538, 16.503], [2.296, 10.104, 20.149], [9.301, 4.853, 20.15], [2.302, 3.6, 21.736], [5.802, 2.125, 20.358], [0.603, 1.858, 16.735], [0.5, 5.822, 18.399], [9.3, 2.129, 20.354], [7.55, 1.011, 20.646], [9.176, 5.922, 16.301], [5.816, 4.401, 14.262], [7.32, 6.604, 14.353], [2.298, 8.844, 21.729], [3.428, 8.889, 14.891], [5.645, 4.88, 18.022], [0.548, 6.263, 20.628], [7.553, 4.887, 22.108], [9.293, 10.104, 20.153], [9.167, 4.888, 18.016], [0.471, 7.228, 16.033], [0.549, 7.693, 22.155], [9.253, 5.136, 13.913], [2.763, 7.645, 13.104], [9.563, 9.147, 12.506], [0.643, 6.007, 14.497], [4.12, 4.536, 11.243], [3.363, 3.364, 14.849], [0.84, 8.736, 17.703], [1.714, 5.909, 11.586], [6.063, 2.138, 15.72]]}, "run_times": ["melt and quench of 2 cells with the learned potential PET-MAD, 64 runs (153 atoms): 1,870 to 5,090 s each on 4 vCPUs (AMD EPYC, Intel Xeon).", "r²SCAN relaxation, 128 runs (153 atoms): 103 to 1,250 s each on 16 vCPUs (AMD EPYC, Intel Xeon).", "HSE06 single point, 4 runs (153 atoms): 381 to 768 s each on 16 vCPUs (AMD EPYC, Intel Xeon)."]}